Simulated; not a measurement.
{"material": "amorphous Sb₆₀S₄₀", "family": "infrared chalcogenide glasses", "design": {"base": "S", "second": "Sb", "second_percent": 60, "third": null, "third_percent": 0, "fourth": null, "fourth_percent": 0}, "nominal_atomic_percent": {"S": 40.0, "Sb": 60.0}, "method": "One cell of this glass, which learned potentials quenched from the melt and DFT then relaxed. One cell's values scatter about the glass's. The melts were cooled under a load, which was chosen to bring six trial glasses near their measured densities. So fast a quench leaves more disorder than a real glass has, and the composition may really crystallise or unmix. VASP then calculated the cells in r²SCAN+rVV10 at one k-point, without spin. A learned potential proposes how the ions follow a strain or a field, and directions in which it slides are pinned. That can leave one cell's modulus a fifth too high. The moduli are Voigt's averages, an upper bound. Neighbours are counted within 0.4 Å of the sum of their covalent radii but not across four-membered rings, and their means are over the atoms. The mean bond length averages each kind of bond's median. The formation energy is from the elements' crystals and molecules, with no correction. The electrons' responses are plain r²SCAN's. The spectrum is of independent electrons on a finer mesh, with the empty bands raised by HSE06's shift. Tauc's line is fitted where α is 100,000 to 400,000 per cm. The index is at 1550 nm, from that spectrum alone. The index leaves out the defects' absorption, below the Tauc gap or under 0.25 eV in r²SCAN. A nearly gapless cell's index can be a fifth from the others'.", "check_against_measurements": {"summary": "Against measurements on chalcogenide films and glasses, this method's mean error, and its root-mean-square error in a change, were: density 3% low and 4% (32 cases, and 1 with no value); Young's modulus 14% low and 20% (32 cases); index 7% high and 11% (18 cases); dielectric constant κ 4% high and 24% (8 cases, and 2 with no value); Tauc gap 22% low and 29% (27 cases). Over amorphous materials of all sorts, they were 1% high and 2% for 50 bond lengths, and 1% high and 13% for 53 coordination numbers. Between like materials the Tauc gap did no better than predicting no change. There were too few cases to judge dielectric constant κ. No formation energy or thermal conductivity was compared.", "properties": {"density": {"bar": "met", "least_change_taken_as_resolved": "10%"}, "Young's modulus": {"bar": "missed, with an error in a change of 20%, against a bar of 13% and 44% for predicting no change", "least_change_taken_as_resolved": "22%"}, "refractive index": {"bar": "missed, with an error in a change of 11%, against a bar of 3.5% and 22% for predicting no change", "least_change_taken_as_resolved": "13%"}, "mean bond length": {"bar": "missed, with an error in a change of 2.7% among films, against a bar of 2% and 22% for predicting no change", "least_change_taken_as_resolved": "4%"}, "mean coordination number": {"bar": "missed, with an error in a change of 13% (15% among films), against a bar of 10% and 69% for predicting no change", "least_change_taken_as_resolved": "17%"}}, "failed": {"Tauc gap, between like materials": "an error in a change of 29%, against a bar of 9% and 24% for predicting no change"}}, "atoms_in_the_cell": {"S": 40, "Sb": 60}, "density_g_per_cm3": 4.933, "youngs_modulus_gpa": 26.976, "mean_coordination": 2.76, "mean_bond_length_angstrom": 2.655, "formation_energy_ev_per_atom": -0.062, "refractive_index": 4.608, "tauc_gap_ev": 0.419, "bulk_modulus_gpa": 18.521, "shear_modulus_gpa": 10.728, "hse06_gap_between_levels_at_gamma_ev": 0.946, "failures": ["It gave no response to a field. The electrons didn't reach self-consistency."], "structure_from_the_learned_potential": {"cubic_cell_side_angstrom": 14.208, "positions_angstrom": {"S": [[2.603, 5.231, 8.918], [5.706, 9.774, 0.631], [10.261, 6.345, 0.526], [13.549, 9.25, 12.927], [6.408, 9.135, 5.841], [6.552, 12.325, 12.614], [0.724, 2.335, 4.231], [0.487, 8.029, 9.933], [2.906, 3.361, 12.236], [5.4, 10.735, 9.457], [6.908, 6.528, 1.025], [1.341, 7.15, 3.765], [0.56, 4.392, 1.381], [7.379, 7.415, 9.373], [11.01, 13.914, 9.877], [0.552, 0.625, 10.021], [8.166, 9.109, 12.271], [11.014, 0.019, 3.981], [12.673, 1.646, 7.02], [1.008, 12.987, 2.964], [3.405, 12.563, 0.242], [10.516, 4.313, 7.437], [3.133, 9.585, 5.822], [7.991, 3.587, 9.877], [13.723, 4.538, 10.431], [8.267, 11.246, 2.955], [13.155, 0.966, 1.287], [13.376, 8.871, 7.021], [10.393, 6.408, 10.976], [9.105, 7.905, 3.65], [8.3, 11.977, 7.415], [14.005, 5.154, 6.735], [11.583, 9.552, 1.825], [3.223, 6.961, 0.945], [4.815, 11.757, 3.56], [6.217, 3.112, 2.431], [3.749, 7.788, 11.044], [9.914, 7.966, 6.99], [11.935, 12.146, 6.798], [5.276, 6.078, 4.055]], "Sb": [[11.389, 9.85, 9.909], [12.638, 7.308, 8.799], [5.906, 8.402, 3.541], [2.616, 5.284, 2.627], [8.205, 1.736, 8.247], [11.762, 8.174, 5.294], [12.179, 3.699, 5.73], [2.62, 13.832, 6.481], [11.64, 11.063, 4.49], [10.957, 9.326, 12.674], [8.949, 5.715, 6.162], [5.788, 10.045, 12.308], [12.169, 7.135, 1.93], [6.072, 1.76, 12.797], [7.526, 1.007, 2.201], [4.362, 3.279, 0.366], [1.828, 7.25, 6.19], [1.647, 11.122, 10.884], [6.901, 5.271, 8.295], [2.631, 10.388, 13.507], [10.731, 0.044, 6.449], [0.291, 10.831, 3.941], [8.906, 13.043, 11.177], [8.01, 6.688, 11.623], [1.123, 2.004, 1.814], [11.581, 2.816, 1.159], [0.145, 0.056, 4.982], [9.03, 9.344, 1.639], [8.569, 10.6, 9.561], [4.493, 6.031, 6.383], [3.295, 9.729, 3.286], [5.81, 12.31, 7.471], [13.038, 12.739, 12.699], [13.924, 6.9, 13.809], [4.224, 3.144, 6.11], [11.358, 1.877, 11.097], [11.516, 5.232, 12.839], [8.223, 4.548, 1.698], [6.744, 0.112, 4.886], [0.734, 3.625, 8.528], [0.048, 10.933, 0.469], [10.361, 12.034, 13.506], [3.054, 0.723, 13.016], [2.765, 13.728, 10.409], [7.047, 2.834, 5.818], [8.434, 3.613, 13.2], [3.276, 9.365, 9.25], [1.361, 11.219, 6.635], [5.023, 5.971, 13.756], [5.821, 12.191, 0.978], [5.13, 3.738, 10.914], [13.166, 12.136, 9.865], [9.906, 2.196, 3.531], [3.988, 14.107, 3.957], [13.975, 1.264, 12.298], [9.959, 1.259, 13.588], [8.648, 9.924, 5.214], [1.639, 6.118, 11.035], [3.982, 2.123, 8.805], [6.058, 0.243, 9.404]]}}, "structure_relaxed_by_dft": {"cubic_cell_side_angstrom": 14.245, "positions_angstrom": {"S": [[2.843, 5.254, 9.091], [5.687, 9.676, 0.677], [10.212, 6.365, 0.442], [13.741, 9.294, 13.056], [6.475, 8.974, 5.934], [6.709, 12.281, 12.777], [0.703, 2.332, 4.322], [0.426, 7.927, 9.726], [2.877, 3.367, 12.237], [5.092, 11.211, 9.657], [6.882, 6.523, 1.066], [1.371, 7.246, 3.957], [0.671, 4.341, 1.421], [7.307, 7.503, 9.264], [10.873, 13.997, 9.764], [0.522, 0.909, 9.996], [8.216, 9.007, 12.413], [10.831, 14.176, 3.768], [12.523, 1.504, 6.698], [1.191, 12.76, 3.006], [3.57, 12.75, 0.348], [10.583, 4.235, 7.181], [3.163, 9.873, 6.043], [8.251, 3.729, 9.765], [13.676, 4.469, 10.075], [8.298, 11.215, 2.967], [13.298, 0.951, 1.3], [13.484, 8.679, 6.88], [10.41, 6.539, 10.866], [9.051, 7.867, 3.596], [8.334, 11.879, 7.544], [0.103, 5.335, 6.776], [11.64, 9.463, 1.753], [3.238, 6.998, 1.21], [4.913, 11.835, 3.675], [6.219, 3.159, 2.458], [3.55, 7.948, 11.326], [9.998, 7.928, 6.895], [11.82, 12.103, 6.574], [5.188, 6.04, 4.179]], "Sb": [[11.485, 9.934, 9.708], [12.971, 6.574, 8.544], [5.857, 8.335, 3.614], [2.586, 5.32, 2.877], [8.414, 1.836, 8.168], [11.832, 8.155, 5.175], [12.024, 3.48, 5.274], [2.385, 13.889, 6.615], [11.678, 11.041, 4.23], [11.286, 9.457, 12.56], [9.029, 5.746, 6.031], [5.904, 9.988, 12.48], [12.19, 7.023, 1.837], [5.995, 1.697, 12.889], [7.132, 0.836, 2.109], [4.452, 3.235, 0.543], [1.774, 7.341, 6.433], [1.468, 11.265, 11.103], [7.026, 5.297, 8.194], [2.46, 10.626, 13.952], [10.519, 14.118, 6.206], [0.288, 10.632, 3.978], [8.948, 13.049, 11.38], [8.016, 6.711, 11.475], [1.213, 1.987, 1.92], [11.749, 2.836, 1.16], [14.196, 0.073, 5.019], [9.055, 9.353, 1.602], [8.652, 10.644, 9.736], [4.425, 6.017, 6.552], [3.305, 9.856, 3.502], [5.862, 12.309, 7.523], [13.281, 12.812, 12.52], [13.85, 6.899, 13.724], [4.283, 3.147, 6.202], [11.303, 1.905, 11.03], [11.334, 5.219, 12.768], [8.296, 4.618, 1.729], [6.734, 0.098, 4.888], [1.044, 3.62, 8.469], [0.07, 11.394, 1.07], [10.68, 12.125, 13.526], [3.041, 0.835, 12.948], [2.632, 13.833, 10.349], [7.104, 2.825, 5.753], [8.487, 3.664, 13.261], [3.152, 9.608, 9.382], [1.245, 11.246, 6.908], [4.927, 5.998, 13.931], [5.914, 12.168, 1.137], [5.084, 3.758, 11.056], [12.979, 12.402, 9.689], [9.984, 2.242, 3.451], [3.919, 14.112, 4.091], [13.859, 1.391, 12.28], [10.032, 1.312, 13.662], [8.679, 9.815, 5.263], [1.722, 6.308, 11.078], [4.163, 2.066, 8.906], [6.308, 0.265, 9.351]]}}, "run_times": ["melt and quench on a learned NEP in LAMMPS, and an anneal on PET-MAD-S 1.6, 6 runs (100 atoms): 838 to 1,247 s each on 4 vCPUs (AMD EPYC).", "r²SCAN+rVV10 relaxation in VASP, 6 runs (100 atoms): 512 to 1,158 s each on 16 vCPUs (AMD EPYC, Intel Xeon).", "r²SCAN response to a field in VASP, with no result, 2 runs: 4,817 to 7,685 s each on 16 vCPUs (AMD EPYC, Intel Xeon).", "r²SCAN+rVV10 elastic constants in VASP, 6 runs (100 atoms): 859 to 1,347 s each on 16 vCPUs (AMD EPYC, Intel Xeon).", "HSE06 levels in VASP, 4 runs (100 atoms): 150 to 213 s each on 16 vCPUs (AMD EPYC, Intel Xeon).", "r²SCAN optical spectrum in VASP, 4 runs (100 atoms): 359 to 629 s each on 16 vCPUs (AMD EPYC, Intel Xeon).", "r²SCAN response to a field in VASP, 2 runs (100 atoms): 1,233 to 2,987 s each on 16 vCPUs (AMD EPYC, Intel Xeon).", "r²SCAN+rVV10 force constants in VASP, with no result: 334 s on 16 vCPUs (AMD EPYC).", "r²SCAN+rVV10 force constants in VASP (100 atoms): 864 s on 16 vCPUs (AMD EPYC)."]}